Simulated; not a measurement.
{"formula": "Li2C5O5·2H2O", "space_group": "C2/c", "property": "refractive index and optical absorption", "method": {"name": "r²SCAN+rVV10 by independent particles, moved to HSE06's gap, without excitons, local fields, phonons or spin–orbit coupling", "program": "dft", "known_error": "In our tests on 54 crystals with direct gaps over 1.2 eV, it missed the refractive index measured below the gap by 3% on average, while Abbe numbers were about a quarter too high, and absorption near the edge was often only half the measured."}, "notes": ["Local fields would lower the index and the absorption most for light polarised perpendicular to its layers. In our tests on four layered semiconductors, that index less the one within the layers was 0.2 to 0.6 too high, so a large birefringence may be half the real one, and a small one many times too small or of the wrong sign.", "The onsets share the error of HSE06's gap. In our tests on 150 semiconductors to which it gave 1 to 4 eV, HSE06 missed the measured gap by 0.3 eV on average, and was up to about 1 eV too narrow in ionic ones.", "The remaining notes are on the crystal's structure and ground state.", "The gap in r²SCAN+rVV10 is typically 20 to 30% too narrow, by our tests."], "structure": {"cell": {"a": 14.863, "b": 7.564, "c": 6.38, "beta": 105.79}, "sites": [["Li", "8f", 0.112, 0.0584, 0.3128], ["H", "8f", 0.1983, 0.1389, 0.6865], ["H", "8f", 0.2435, 0.0388, 0.1328], ["C", "4e", 0, 0.7395, 0.25], ["C", "8f", 0.0513, 0.441, 0.275], ["C", "8f", 0.0827, 0.374, 0.791], ["O", "4e", 0, 0.9056, 0.25], ["O", "8f", 0.1024, 0.3091, 0.2988], ["O", "8f", 0.1654, 0.3239, 0.8317], ["O", "8f", 0.1835, 0.0242, 0.6151]], "relaxed_in": "r²SCAN+rVV10", "starting_structure": "a measured one from the Crystallography Open Database"}, "values": {"refractive_index_at_long_wavelengths": 1.98, "electronic_permittivity": 3.93, "refractive_index_at_589_nm": 2.3, "refractive_index_at_589_nm_by_polarisation": {"at 5° from c": 1.6, "nearly perpendicular to the bc plane": 2.51, "along b": 2.65}, "birefringence_at_long_wavelengths": 0.667, "birefringence_at_589_nm": 1.048, "abbe_number": null, "onset_of_direct_absorption_at_1_per_μm_eV": 2.59, "onset_above_band_gap_eV": 0.16, "onset_of_direct_absorption_at_10_per_μm_eV": 2.7, "direct_absorption_at_589_nm_per_μm": 0, "efficiency_of_an_ideal_solar_cell_0.5_μm_thick_by_direct_absorption_percent": 10.8}, "ground_state": {"method": "r²SCAN+rVV10", "program": "dft", "energy_above_hull_meV_per_atom": 177, "magnetic_order": "none"}, "notes_on_the_results": {"notes": ["Every transition is moved up by 0.56 eV, which makes the least direct gap 2.46 eV, as in HSE06. The band gap in HSE06 is 2.43 eV, and without phonons nothing is absorbed between the two.", "The transition across r²SCAN+rVV10's least direct gap, at Γ, is forbidden or nearly so: its Kane energy 2|p|²/m is under 0.01 eV. The first transition at that point whose mean Kane energy is 1 eV or more lies 0.70 eV higher.", "Some polarisation reaches 1 per μm at 2.54 eV, and at 3.00 eV all of them do, a spread of 0.47 eV. The first polarisation lies along b and the last at 40° from c, 90° apart.", "Up to 9 eV, the mean ε₂, smoothed, has peaks of 14 at 3.2 eV and 3.5 at 6.5 eV.", "The mean index rises by 0.5887 from 656 to 486 nm, for an Abbe number of 2.2, which doesn't count, since the crystal absorbs at or near those wavelengths.", "Sunlight (AM1.5G) offers 7.1 mA/cm² above the band gap of 2.43 eV, of which a film 500 nm thick on a mirror, with no reflection at its front, absorbs 5.5. With only the radiative loss of a perfect absorber with that gap, a film's efficiency would be 10.8%."]}, "run_times": {"this_property": ["HSE06 single point with band energies (36 atoms, 30 k-points, bands at 4 k-points): 30 s on 16 vCPUs (AMD EPYC).", "r²SCAN+rVV10 single point with independent-particle optics, 2 runs (36 atoms, 60 k-points): 17 s (1 k-point for the optics, 47 empty bands) and 3.1 min (86 empty bands) on 16 vCPUs (AMD EPYC).", "Together these used 62 vCPU-minutes."]}}